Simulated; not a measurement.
{"formula": "Cs2KSn2Cl7", "space_group": "I4/mmm", "property": "electric field gradients and quadrupole couplings", "method": {"name": "r²SCAN+rVV10", "program": "dft", "known_error": "In our tests on 74 crystals, 83 quadrupole couplings of various elements lay typically 10% from the measured ones, and within 25% four times in five, though small ones can be far off."}, "notes": ["The gradients are for atoms at rest. Vzz is the tensor's principal value of largest size. A coupling is the size of eQVzz/h, for the isotope's tabulated quadrupole moment Q (Stone, IAEA, INDC(NDS)-0833, 2021). A site's number counts its element's sites in the structure's order.", "Spin–orbit coupling is left out, which can move the gradients at and beside Sn. In our tests it moved some heavy elements' by next to nothing, and Bi's in Bi₂Se₃ by over half.", "The remaining notes are on the crystal's structure and ground state.", "The gap of a halide in r²SCAN+rVV10 is typically 25 to 35% too narrow, by our tests.", "With spin–orbit coupling a gap in r²SCAN+rVV10 is usually too narrow, so it needn't be nearer the real one than the gap without."], "values": {"sites": {"Cs": {"Vzz_1e21_V_per_m2": -3.81, "asymmetry": 0.0, "isotope": "133Cs", "quadrupole_coupling_size_MHz": 0.316, "highest_NQR_line_MHz": 0.068}, "K": {"Vzz_1e21_V_per_m2": 0.199, "asymmetry": 0.0, "isotope": "39K", "quadrupole_coupling_size_MHz": 0.289, "highest_NQR_line_MHz": 0.145}, "Sn": {"Vzz_1e21_V_per_m2": -0.74, "asymmetry": 0.0}, "Cl1": {"Vzz_1e21_V_per_m2": 10.1, "asymmetry": 0.0, "Vzz_axis": "along c (towards a neighbouring Sn)", "isotope": "35Cl", "quadrupole_coupling_size_MHz": 19.9, "highest_NQR_line_MHz": 9.93}, "Cl2": {"Vzz_1e21_V_per_m2": 4.17, "asymmetry": 0.0, "Vzz_axis": "along c (towards a neighbouring Sn)", "isotope": "35Cl", "quadrupole_coupling_size_MHz": 8.23, "highest_NQR_line_MHz": 4.12}, "Cl3": {"Vzz_1e21_V_per_m2": 8.91, "asymmetry": 0.11, "Vzz_axis": "at right angles to c (towards a neighbouring Sn)", "isotope": "35Cl", "quadrupole_coupling_size_MHz": 17.6, "highest_NQR_line_MHz": 8.82}}}, "structure": {"cell": {"a": 5.484, "c": 27.827}, "sites": [["Cs", "4e", 0, 0, 0.1792], ["K", "2a", 0, 0, 0], ["Sn", "4e", 0, 0, 0.4013], ["Cl", "2b", 0, 0, 0.5], ["Cl", "4e", 0, 0, 0.3006], ["Cl", "8g", 0, 0.5, 0.0906]], "relaxed_in": "r²SCAN+rVV10", "starting_structure": "a calculated one from the Alexandria database"}, "ground_state": {"method": "r²SCAN+rVV10", "program": "dft", "energy_above_hull_meV_per_atom": 73, "magnetic_order": "none"}, "notes_on_the_results": {"notes": ["By Löwdin's projections, Cl1's p orbital along the axis of Vzz holds 1.68 electrons, and the two across it 1.94 each on average; Cl2's p orbital along the axis of Vzz holds 1.75 electrons, and the two across it 1.88 each on average; Cl3's p orbital along the axis of Vzz holds 1.68 electrons, and the two across it 1.90 each on average. These counts move charge from anions to cations, so they compare only between sites with like neighbours, and to about 0.03 electron. In our tests such counts followed large changes of a gradient, but not always those of about 10%."]}, "run_times": {"this_property": ["r²SCAN+rVV10 single point with electric field gradients (12 atoms, 100 k-points): 9 s on 4 vCPUs (AMD EPYC).", "r²SCAN+rVV10 single point (12 atoms, 100 k-points): 12 s on 4 vCPUs (AMD EPYC).", "Together these used 84 vCPU-seconds."]}}